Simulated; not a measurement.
{"formula": "KBiGeS3", "space_group": "P2_1/m", "property": "orbital make-up of the electronic states", "method": {"name": "r²SCAN+rVV10, with Löwdin's projections of the states", "program": "our DFT code", "known_error": "In our tests on 61 crystals, our DFT code and VASP agreed within 0.05 eV on a centre and 1 point on a share nine times in ten, but another choice of orbitals often changes a share by 10 to 60% of itself, and typically moves a centre by 0.1 eV, or by 0.3 for an early metal's d and 0.7 for a metal's p."}, "notes": ["Our DFT code projects the states on free atoms' orbitals, made orthogonal by Löwdin's method, and our own script averages over energy, so counts and shares are approximate.", "A shell's centre is the mean energy of the middle 80% of its filled states, over all its element's atoms, and its marks are the means around their 10% and 90% points. Its count includes its share of the bonds, so a formally empty shell has one too.", "Energies are from the valence-band top, and states are counted down to −17 eV. A shell may have gaps between its marks, so its centre is a mean and needn't be a level. Weight in a distant band can pull a mark far out, and the centre too.", "The shares of the highest filled and the lowest empty state are means over any states that are degenerate with them. Those within 0.3 eV can differ, since a flatter band nearby can outweigh that state.", "The rest of the states lies in shells that aren't named, such as most elements' outer s, or in no orbital, as between the atoms. Most metals' empty p shells aren't projected on, so their neighbours' counts and shares take in part of that weight.", "These states are calculated without spin–orbit coupling, which would split Bi 6p.", "The remaining notes are on the crystal's structure and ground state.", "Without spin–orbit coupling, the gap in r²SCAN+rVV10 of a compound of Pb, Bi or Po can be far wider than the real one, as it is in PbTe and Bi₂Te₃.", "With spin–orbit coupling a gap in r²SCAN+rVV10 is usually too narrow, so it needn't be nearer the real one than the gap without."], "structure": {"cell": {"a": 8.134, "b": 3.887, "c": 10.83, "beta": 107.2}, "sites": [["K", "2e", 0.251, 0.25, 0.2953], ["Bi", "2e", 0.6443, 0.25, 0.154], ["Ge", "2e", 0.1262, 0.25, 0.5598], ["S", "2e", 0.0856, 0.25, 0.7609], ["S", "2e", 0.6063, 0.25, 0.8855], ["S", "2e", 0.6677, 0.25, 0.4175]], "relaxed_in": "r²SCAN+rVV10", "starting_structure": "a calculated one from the Alexandria database"}, "values": {"filled_shells": {"K 3p": {"electrons_per_atom": 6.0, "centre_eV": -13.9, "lower_mark_eV": -14.1, "upper_mark_eV": -13.6}, "Bi 6s": {"electrons_per_atom": 2.0, "centre_eV": -10.16, "lower_mark_eV": -14.1, "upper_mark_eV": -2.4}, "Bi 6p": {"electrons_per_atom": 2.1, "centre_eV": null, "lower_mark_eV": null, "upper_mark_eV": -2.7}, "Ge 4s": {"electrons_per_atom": 1.6, "centre_eV": -7.32, "lower_mark_eV": -13.0, "upper_mark_eV": -0.8}, "Ge 4p": {"electrons_per_atom": 2.2, "centre_eV": null, "lower_mark_eV": null, "upper_mark_eV": -1.2}, "S 3p": {"electrons_per_atom": 4.7, "centre_eV": -2.66, "lower_mark_eV": -5.4, "upper_mark_eV": -1.0}}, "shares_within_0.3_eV_of_the_valence_band_top_percent": {"S 3p": 58, "Ge 4s": 23, "Ge 4p": 11, "Bi 6s": 1, "Bi 6p": 1, "the rest": 5}, "shares_within_0.3_eV_of_the_conduction_band_bottom_percent": {"Ge 4p": 36, "Bi 6p": 22, "S 3p": 12, "Ge 4s": 8, "the rest": 21}, "shares_of_the_highest_filled_state_percent": {"S 3p": 61, "Ge 4s": 24, "Ge 4p": 10, "Bi 6s": 1, "Bi 6p": 1, "the rest": 4}, "shares_of_the_lowest_empty_state_percent": {"Ge 4p": 43, "Bi 6p": 16, "Ge 4s": 9, "S 3p": 7, "the rest": 24}}, "ground_state": {"method": "r²SCAN+rVV10", "program": "our DFT code", "energy_above_hull_meV_per_atom": 71, "magnetic_order": "none"}, "notes_on_the_results": {"notes": ["Part of Bi 6p lies far down, among the s bands, which pull its lower mark down to −12.9 eV, and can pull its centre too, which comes out at −4.86 eV, so neither is given as a value.", "Part of Ge 4p lies far down, among the s bands, which pull its lower mark down to −12.9 eV, and can pull its centre too, which comes out at −4.55 eV, so neither is given as a value.", "The highest energy at which K 3p holds most of the states is −13.61 eV, with no empty range between that and the next filled states."]}, "run_times": {"this_property": ["Our DFT code, r²SCAN+rVV10 single point with density of states (12 atoms, 84 k-points, 588-point k-mesh for the density of states): 43 s on 16 vCPUs (Intel Xeon)."]}}